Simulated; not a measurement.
{"formula": "La2MgAg3Zn4", "space_group": "P-4m2", "property": "Bader charges", "method": {"name": "r²SCAN, with Bader's analysis of the density", "program": "our DFT code", "known_error": "In our tests on over 100 crystals, our DFT code's and VASP's mean charges of an element differed by 0.01 e in the median, and by about 0.3 e at most, in perchlorates, where our DFT code's match a calculation with all the electrons."}, "notes": ["Sites are numbered by element in the order of the structure's list, and are given only where an element's atoms differ by 0.05 e or more.", "A Bader charge is not an oxidation state: in a salt it's usually smaller, and in an alloy it also counts how the atoms share the space.", "Our own script averages the atoms' charges, and gives any maximum of the density on a bond between two like atoms of a non-metal or metalloid to those atoms.", "Electrons between the atoms, as in an electride, count as an atom's unless the density has a maximum there."], "structure": {"cell": {"a": 4.25, "c": 11.809}, "sites": [["La", "2g", 0, 0.5, 0.2593], ["Mg", "1a", 0, 0, 0], ["Ag", "1b", 0.5, 0.5, 0], ["Ag", "2g", 0, 0.5, 0.6327], ["Zn", "1c", 0.5, 0.5, 0.5], ["Zn", "1d", 0, 0, 0.5], ["Zn", "2g", 0, 0.5, 0.855]], "relaxed_in": "r²SCAN", "starting_structure": "a calculated one from the Alexandria database"}, "values": {"mean_charges_e": {"La": 1.51, "Mg": 1.42, "Ag": -0.9, "Zn": -0.43}, "charges_of_unlike_sites_e": {"Ag1": -0.99, "Ag2": -0.85, "Zn1": -0.02, "Zn2": -0.01, "Zn3": -0.85}, "mean_basin_volumes_Å3": {"La": 24.1, "Mg": 7.8, "Ag": 24.9, "Zn": 20.7}}, "ground_state": {"method": "r²SCAN", "program": "our DFT code", "energy_above_hull_meV_per_atom": 73, "magnetic_order": "none"}, "run_times": {"this_property": ["Our DFT code, r²SCAN single point with Bader charges (10 atoms, 384 k-points): 40 s on 4 vCPUs (AMD EPYC)."]}}